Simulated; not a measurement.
{"material": "amorphous Ge₃₅As₂₈Se₃₇", "family": "selector and phase-change alloys", "design": {"base": "Ge", "second": "Se", "second_percent": 37, "third": "As", "third_percent": 28, "fourth": null, "fourth_percent": 0}, "nominal_atomic_percent": {"As": 28.0, "Ge": 35.0, "Se": 37.0}, "method": "One cell of this glass, which learned potentials quenched from the melt and DFT then relaxed. One cell's values scatter about the glass's. The melts were cooled under a load, which was chosen to bring six trial glasses near their measured densities. So fast a quench leaves more disorder than a real glass has, and the composition may really crystallise or unmix. VASP then calculated the cells in r²SCAN+rVV10 at one k-point, without spin. A learned potential proposes how the ions follow a strain or a field, and directions in which it slides are pinned. That can leave one cell's modulus a fifth too high. The moduli are Voigt's averages, an upper bound. Neighbours are counted within 0.4 Å of the sum of their covalent radii but not across four-membered rings, and their means are over the atoms. The mean bond length averages each kind of bond's median. The formation energy is from the elements' crystals and molecules, with no correction. The electrons' responses are plain r²SCAN's. The spectrum is of independent electrons on a finer mesh, with the empty bands raised by HSE06's shift. Tauc's line is fitted where α is 100,000 to 400,000 per cm. The index is at 1550 nm, from that spectrum alone. The index leaves out the defects' absorption, below the Tauc gap or under 0.25 eV in r²SCAN. A nearly gapless cell's index can be a fifth from the others'.", "check_against_measurements": {"summary": "Against measurements on chalcogenide films and glasses, this method's mean error, and its root-mean-square error in a change, were: density 3% low and 4% (32 cases, and 1 with no value); Young's modulus 14% low and 20% (32 cases); index 7% high and 11% (18 cases); dielectric constant κ 4% high and 24% (8 cases, and 2 with no value); Tauc gap 22% low and 29% (27 cases). Over amorphous materials of all sorts, they were 1% high and 2% for 50 bond lengths, and 1% high and 13% for 53 coordination numbers. Between like materials the Tauc gap did no better than predicting no change. There were too few cases to judge dielectric constant κ. No formation energy or thermal conductivity was compared.", "properties": {"density": {"bar": "met", "least_change_taken_as_resolved": "10%"}, "Young's modulus": {"bar": "missed, with an error in a change of 20%, against a bar of 13% and 44% for predicting no change", "least_change_taken_as_resolved": "22%"}, "refractive index": {"bar": "missed, with an error in a change of 11%, against a bar of 3.5% and 22% for predicting no change", "least_change_taken_as_resolved": "13%"}, "mean bond length": {"bar": "missed, with an error in a change of 2.7% among films, against a bar of 2% and 22% for predicting no change", "least_change_taken_as_resolved": "4%"}, "mean coordination number": {"bar": "missed, with an error in a change of 13% (15% among films), against a bar of 10% and 69% for predicting no change", "least_change_taken_as_resolved": "17%"}}, "failed": {"Tauc gap, between like materials": "an error in a change of 29%, against a bar of 9% and 24% for predicting no change"}}, "atoms_in_the_cell": {"As": 28, "Ge": 35, "Se": 37}, "density_g_per_cm3": 4.799, "youngs_modulus_gpa": 28.675, "mean_coordination": 2.96, "mean_bond_length_angstrom": 2.45, "formation_energy_ev_per_atom": -0.065, "bulk_modulus_gpa": 22.494, "shear_modulus_gpa": 11.136, "failures": [], "structure_from_the_learned_potential": {"cubic_cell_side_angstrom": 13.847, "positions_angstrom": {"As": [[8.723, 10.204, 12.906], [7.556, 2.939, 8.898], [2.161, 12.457, 5.922], [11.798, 11.439, 0.556], [5.721, 1.074, 2.454], [4.633, 11.715, 10.569], [11.298, 4.878, 13.358], [10.338, 0.656, 8.813], [11.472, 11.62, 10.735], [8.936, 12.279, 3.667], [11.196, 1.676, 2.129], [4.17, 12.297, 0.599], [13.039, 10.034, 11.839], [6.022, 4.819, 8.773], [3.75, 7.462, 7.008], [4.448, 0.944, 0.328], [7.627, 0.148, 11.103], [5.414, 10.92, 12.762], [12.116, 0.065, 6.073], [12.974, 2.405, 6.11], [10.356, 9.399, 0.713], [10.141, 12.316, 12.782], [7.766, 0.561, 1.08], [9.18, 2.033, 10.559], [8.866, 2.476, 2.12], [2.241, 12.224, 10.76], [2.38, 1.87, 1.571], [8.95, 5.994, 10.417]], "Ge": [[9.988, 6.511, 2.869], [1.363, 7.472, 2.989], [9.695, 9.955, 10.669], [4.21, 5.437, 5.62], [12.388, 2.753, 0.128], [11.112, 12.952, 2.445], [4.389, 8.553, 4.906], [9.016, 4.24, 0.367], [3.794, 9.007, 12.978], [6.723, 1.535, 12.919], [0.253, 13.255, 7.294], [3.517, 3.86, 2.45], [8.957, 9.961, 2.657], [11.158, 2.783, 7.791], [13.813, 0.263, 11.613], [1.035, 3.067, 13.757], [12.94, 12.715, 4.105], [8.98, 3.641, 6.947], [6.22, 0.93, 9.236], [11.776, 3.215, 4.077], [10.573, 7.776, 10.048], [2.761, 6.018, 1.429], [1.387, 7.964, 6.689], [3.865, 4.157, 10.176], [2.872, 1.989, 7.662], [2.117, 12.0, 13.187], [6.602, 8.841, 9.181], [8.725, 6.107, 7.904], [0.83, 10.343, 6.131], [6.074, 11.625, 3.351], [12.057, 6.011, 1.608], [12.757, 5.678, 7.663], [4.202, 9.656, 9.151], [1.1, 10.047, 10.103], [8.665, 0.037, 6.975]], "Se": [[10.895, 7.44, 7.653], [2.61, 9.445, 3.541], [11.609, 1.24, 12.34], [8.625, 1.749, 5.327], [8.166, 6.234, 1.38], [6.687, 9.663, 2.036], [1.737, 9.76, 0.068], [1.333, 5.426, 13.468], [3.239, 8.113, 10.848], [5.759, 3.883, 6.581], [0.45, 13.409, 0.174], [13.45, 11.088, 8.189], [11.902, 4.228, 9.516], [7.218, 3.869, 12.645], [0.613, 1.25, 8.659], [8.007, 10.816, 9.295], [5.551, 10.517, 5.48], [9.999, 4.771, 4.555], [7.268, 7.817, 7.116], [13.412, 4.433, 2.809], [5.886, 3.495, 2.51], [12.382, 7.702, 11.575], [5.423, 6.651, 3.901], [0.403, 7.382, 8.756], [4.064, 1.522, 9.972], [4.603, 7.246, 0.541], [2.343, 4.307, 8.26], [0.322, 6.672, 5.007], [1.418, 13.242, 3.803], [1.278, 2.357, 11.562], [9.387, 11.784, 5.965], [6.343, 13.348, 7.399], [2.674, 3.873, 4.664], [12.863, 10.387, 4.567], [7.079, 7.369, 11.038], [9.671, 8.358, 4.297], [13.295, 8.044, 1.598]]}}, "structure_relaxed_by_dft": {"cubic_cell_side_angstrom": 13.78, "positions_angstrom": {"As": [[8.636, 10.135, 12.819], [7.519, 2.775, 8.86], [2.213, 12.392, 6.065], [11.788, 11.347, 0.491], [5.595, 1.048, 2.368], [4.583, 11.663, 10.38], [11.176, 4.881, 13.271], [10.289, 0.584, 8.782], [11.352, 11.633, 10.672], [9.02, 12.301, 3.606], [11.153, 1.733, 2.124], [4.264, 12.212, 0.484], [12.951, 10.057, 11.77], [6.09, 4.738, 8.735], [3.713, 7.436, 7.0], [4.348, 0.941, 0.199], [7.655, 0.027, 11.079], [5.471, 10.881, 12.543], [12.087, 0.095, 5.981], [12.965, 2.433, 6.126], [10.33, 9.314, 0.631], [10.046, 12.279, 12.75], [7.729, 0.536, 1.125], [9.144, 1.976, 10.556], [8.833, 2.47, 2.106], [2.223, 12.174, 10.616], [2.259, 1.884, 1.579], [8.896, 6.012, 10.44]], "Ge": [[9.923, 6.518, 2.853], [1.31, 7.43, 3.005], [9.593, 9.947, 10.577], [4.104, 5.363, 5.658], [12.298, 2.786, 0.109], [11.223, 12.932, 2.375], [4.35, 8.465, 4.864], [8.928, 4.238, 0.358], [3.891, 8.919, 12.838], [6.677, 1.446, 12.872], [0.227, 13.196, 7.303], [3.406, 3.832, 2.478], [8.998, 9.977, 2.597], [11.145, 2.751, 7.822], [13.758, 0.252, 11.499], [0.991, 3.102, 13.68], [13.071, 12.774, 4.029], [8.966, 3.552, 6.97], [6.163, 0.776, 9.249], [11.757, 3.244, 4.075], [10.487, 7.788, 9.951], [2.763, 6.011, 1.463], [1.348, 7.927, 6.704], [3.924, 4.226, 10.215], [2.938, 1.948, 7.758], [2.165, 11.914, 13.065], [6.528, 8.824, 9.048], [8.511, 5.952, 7.97], [0.837, 10.298, 6.113], [6.12, 11.585, 3.348], [11.977, 6.011, 1.591], [12.679, 5.638, 7.726], [4.103, 9.561, 8.996], [1.017, 9.99, 9.981], [8.608, 0.015, 6.913]], "Se": [[10.814, 7.324, 7.582], [2.555, 9.419, 3.572], [11.541, 1.18, 12.318], [8.625, 1.759, 5.289], [8.051, 6.194, 1.425], [6.735, 9.678, 1.949], [1.775, 9.641, 13.681], [1.372, 5.448, 13.378], [3.317, 7.974, 10.736], [5.682, 3.785, 6.56], [0.464, 13.28, 0.13], [13.274, 11.032, 8.164], [11.808, 4.209, 9.592], [7.147, 3.783, 12.569], [0.575, 1.301, 8.64], [7.914, 10.831, 9.188], [5.546, 10.404, 5.448], [9.979, 4.792, 4.549], [7.315, 7.782, 7.033], [13.385, 4.482, 2.787], [5.765, 3.476, 2.489], [12.226, 7.738, 11.574], [5.296, 6.513, 3.868], [0.401, 7.379, 8.812], [4.102, 1.559, 10.129], [4.643, 7.205, 0.569], [2.403, 4.281, 8.296], [0.257, 6.637, 5.046], [1.657, 13.26, 3.927], [1.279, 2.356, 11.496], [9.366, 11.714, 5.909], [6.253, 13.287, 7.269], [2.573, 3.789, 4.702], [12.837, 10.458, 4.528], [6.93, 7.328, 10.912], [9.611, 8.381, 4.272], [13.181, 8.071, 1.628]]}}, "run_times": ["melt and quench on a learned NEP in LAMMPS, and an anneal on PET-MAD-S 1.6, 6 runs (100 atoms): 1,130 to 1,218 s each on 4 vCPUs (AMD EPYC).", "r²SCAN+rVV10 relaxation in VASP, 6 runs (100 atoms): 415 to 1,268 s each on 16 vCPUs (AMD EPYC).", "r²SCAN response to a field in VASP, 4 runs (100 atoms): 1,187 to 5,014 s each on 16 vCPUs (AMD EPYC, Intel Xeon).", "r²SCAN+rVV10 force constants in VASP, 4 runs (100 atoms): 465 to 720 s each on 16 vCPUs (AMD EPYC, Intel Xeon).", "r²SCAN+rVV10 elastic constants in VASP, 6 runs (100 atoms): 629 to 1,464 s each on 16 vCPUs (AMD EPYC, Intel Xeon).", "HSE06 levels in VASP, 4 runs (100 atoms): 105 to 282 s each on 16 vCPUs (AMD EPYC, Intel Xeon).", "r²SCAN optical spectrum in VASP, 4 runs (100 atoms): 333 to 699 s each on 16 vCPUs (AMD EPYC)."]}